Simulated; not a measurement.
{"formula": "CaFe2O4", "space_group": "Pnma", "property": "Bader charges", "method": {"name": "r²SCAN+U (U = 2.5 eV on Fe), with Bader's analysis of the density", "program": "our DFT code", "known_error": "In our tests on over 100 crystals, our DFT code's and VASP's mean charges of an element differed by 0.01 e in the median, and by about 0.3 e at most, in perchlorates, where our DFT code's match a calculation with all the electrons."}, "notes": ["A Bader charge is not an oxidation state: in a salt it's usually smaller, and in an alloy it also counts how the atoms share the space.", "Our own script averages the atoms' charges, and gives any maximum of the density on a bond between two like atoms of a non-metal or metalloid to those atoms.", "The remaining notes are on the crystal's structure and ground state.", "In our tests on oxides, the gap in r²SCAN with a U missed measured ones by 0.5 eV on average, and was about as often too wide as too narrow.", "r²SCAN+U can choose the wrong magnetic order, or give one to a crystal that really has none."], "structure": {"cell": {"a": 9.228, "b": 3.021, "c": 10.714}, "sites": [["Ca", "4c", 0.2437, 0.25, 0.1545], ["Fe", "4c", 0.0664, 0.25, 0.3877], ["Fe", "4c", 0.082, 0.25, 0.895], ["O", "4c", 0.0822, 0.25, 0.5737], ["O", "4c", 0.2927, 0.25, 0.8367], ["O", "4c", 0.3803, 0.25, 0.5244], ["O", "4c", 0.4759, 0.25, 0.2825]], "relaxed_in": "r²SCAN+U (U = 2.5 eV on Fe)", "starting_structure": "a calculated one from the Materials Project"}, "values": {"mean_charges_e": {"Ca": 1.56, "Fe": 1.89, "O": -1.34}, "mean_basin_volumes_Å3": {"Ca": 10.8, "Fe": 7.7, "O": 12.1}}, "ground_state": {"method": "r²SCAN+U", "program": "our DFT code", "energy_above_hull_meV_per_atom": 0, "magnetic_order": "ferrimagnetic"}, "notes_on_the_results": {"notes": ["The remaining notes are on the crystal's structure and ground state.", "Its opposed Fe moments are equal, as in an antiferromagnet, and it counts as ferrimagnetic only because no symmetry relates their sites."]}, "run_times": {"this_property": ["Our DFT code, r²SCAN+U single point with Bader charges (28 atoms, 132 k-points, spin-polarised): 38 s on 16 vCPUs (AMD EPYC)."]}}